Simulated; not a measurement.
{"formula": "CaIrAl6", "space_group": "P4/mmm", "property": "relaxed structure and formation energy", "method": {"name": "r²SCAN", "program": "dft", "known_error": "On alloys and other crystals with few anions or none in our tests, it missed measured formation enthalpies by 0.05 eV per atom and volumes by 1.5% on average. Its competing phases and elements may have used any of our builds. Put on one zero, their energies agreed within 0.13 meV per atom in nine of ten, but about one magnetic run in fifty ended in another state."}, "notes": ["A learned potential took the relaxation's first steps, and DFT finished it. No distortion of lower symmetry was looked for, except any that an order of spins or orbitals brings, so the crystal may be unstable against one.", "The values with spin–orbit coupling rest on a further run, with no atom moved. All the others leave it out.", "The hull is built from a list of measured and predicted phases of these elements, in the same method. Most of those were relaxed by a learned potential and then loosely by DFT, which in a few left the potential's cell as it was.", "In our tests the cohesive energies of 22 transition metals missed by 0.4 eV per atom on average, and a compound carries its elements' errors in proportion.", "The states at the Fermi level are averaged over about 0.1 eV.", "A label such as Al1 counts that element's sites, in the structure's order.", "The formation energy is relative to fcc Ca, fcc Ir and fcc Al.", "Our list of phases has no other structure of this formula, so none was compared."], "structure": {"cell": {"a": 4.216, "c": 8.663}, "sites": [["Ca", "1a", 0, 0, 0], ["Ir", "1b", 0, 0, 0.5], ["Al", "2h", 0.5, 0.5, 0.146], ["Al", "4i", 0, 0.5, 0.3397]], "relaxed_in": "r²SCAN", "before_relaxation": {"source": "a calculated one from the Alexandria database", "space_group": "P4/mmm", "cell": {"a": 4.237, "c": 8.687}, "sites": [["Ca", "1a", 0, 0, 0], ["Ir", "1b", 0, 0, 0.5], ["Al", "2h", 0.5, 0.5, 0.1457], ["Al", "4i", 0, 0.5, 0.3382]]}}, "values": {"formation_energy_eV_per_atom": -0.467, "energy_above_hull_meV_per_atom": 72, "cohesive_energy_eV_per_atom": 4.31, "band_gap_eV": 0.0, "states_at_fermi_level_per_eV_per_atom": 0.33, "unenhanced_sommerfeld_coefficient_mJ_per_K2_per_mol_of_atoms": 0.77, "density_g_per_cm3": 4.25, "volume_Å3_per_atom": 19.25, "magnetic_order": "none", "formation_energy_with_spin_orbit_eV_per_atom": -0.462, "band_gap_with_spin_orbit_eV": 0.0, "states_at_fermi_level_with_spin_orbit_per_eV_per_atom": 0.33, "dimensions_of_bonding": 3, "is_polar": false, "nearest_neighbours_Å": {"Ir–Al": 2.52, "Al–Al": 2.53, "Ca–Al": 3.24}, "neighbours": {"Ca": "16 Al (8 at 3.24 and 8 at 3.62 Å)", "Ir": "8 Al at 2.52 Å [cube]", "Al1": "5 Al (1 at 2.53 and 4 at 2.69 Å) and 4 Ca at 3.24 Å", "Al2": "2 Ir at 2.52 Å, 7 Al (2 at 2.69, 1 at 2.78 and 4 at 2.98 Å) and 2 Ca at 3.62 Å"}, "lowest_mixture_of_other_formulas": [{"formula": "CaIr2Al10", "space_group": "Cmcm", "share_of_atoms": 0.812, "formation_energy_eV_per_atom": -0.58, "structure_is_from": "Alexandria"}, {"formula": "CaAl2", "space_group": "Fd-3m", "share_of_atoms": 0.188, "formation_energy_eV_per_atom": -0.363, "structure_is_from": "the Materials Project"}], "energy_above_that_mixture_meV_per_atom": 72}, "notes_on_the_results": {"notes": ["No moments survive from a start with parallel spins."]}, "run_times": {"relaxation_and_ground_state": ["The learned potential PET-MAD, first guess at the structure, which DFT may not use (8 atoms): 8 s on 4 vCPUs (Intel Xeon).", "r²SCAN single point, 4 runs (8 atoms): from 5 s (576 k-points) to 11 s (64 k-points, spin-polarised) on 4 vCPUs, summing to 28 s.", "r²SCAN relaxation (8 atoms, 294 k-points, 4 steps): 8 s on 4 vCPUs (AMD EPYC).", "r²SCAN single point with band energies (8 atoms, 294 k-points, bands at 148 k-points): 8 s on 4 vCPUs (AMD EPYC).", "r²SCAN single point with density of states (8 atoms, 128 k-points, 1,024-point k-mesh for the density of states): 5 s on 4 vCPUs (AMD EPYC).", "r²SCAN+SOC single point with density of states (8 atoms, 128 k-points, 1,024-point k-mesh for the density of states): 11 s on 16 vCPUs (Intel Xeon).", "Together these used 6.7 vCPU-minutes."]}}